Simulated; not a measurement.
{"formula": "K2MoCl6", "space_group": "C2/m", "property": "electronic permittivity and Born charges", "method": {"name": "HSE06 perturbation theory, with the ions held, on the structure from r²SCAN+U+rVV10 (U = 2.7 eV on Mo), in its magnetic order and averaged over that order's domains", "program": "dft", "known_error": "In our tests of HSE06 on 15 magnetic insulators, beside four in which it gave no value or didn't finish, the electronic permittivity was typically 6% from the measured one, and no crystal's mean error was much over 10%, except in two compounds of Eu, whose values were 20 and 51% too high, but no tested crystal had a moment on a 4d or 5d metal."}, "notes": ["The indices and the reflectance, at normal incidence, hold well below the gap and above the vibrations, and the polarisability is by Clausius and Mossotti's relation. A single permittivity is a mean over directions, and the single index and the reflectance follow from the mean electronic permittivity. The principal indices are listed lowest first, and the birefringence is their spread.", "Tensors have x along a and y in the plane of a and b, and a Born tensor is that of the atom at its site's listed position, with a row for each direction of the field. An element's sites are numbered in the structure's order.", "The structure's stability wasn't tested in HSE06.", "The remaining notes are on the crystal's structure and ground state.", "A real form can lie above another if it is made at high pressure or temperature. DFT can also misrank two forms, as r²SCAN puts rutile above anatase, and hcp Co above bcc.", "r²SCAN+U+rVV10 can choose the wrong magnetic order, or give one to a crystal that really has none.", "With a U, an order of the d orbitals can distort a crystal far more than it really does."], "caution": "Some of these results are doubtful; see the notes after them.", "values": {"electronic_permittivity": 3.19, "refractive_index": 1.79, "principal_refractive_indices": [1.77, 1.781, 1.809], "birefringence": 0.039, "reflectance_below_the_gap": 0.08, "electronic_polarisability_Å3_per_formula_unit": 23.6, "electronic_permittivity_tensor": [[3.22, 0, 0.07], [0, 3.17, 0], [0.07, 0, 3.19]], "born_charges_e": [{"site": "K", "mean": 1.24, "tensor": [[1.21, 0, 0.02], [0, 1.25, 0], [-0.06, 0, 1.25]]}, {"site": "Mo", "mean": 3.95, "tensor": [[4.1, 0, 0.27], [0, 3.68, 0], [0.24, 0, 4.09]]}, {"site": "Cl1", "mean": -1.1, "tensor": [[-1.26, 0, -0.7], [0, -0.55, 0], [-0.58, 0, -1.49]]}, {"site": "Cl2", "mean": -1.06, "tensor": [[-1.0, -0.47, 0.27], [-0.47, -1.27, 0.42], [0.26, 0.43, -0.9]]}]}, "structure": {"cell": {"a": 11.759, "b": 6.939, "c": 7.168, "beta": 126.97}, "sites": [["K", "4i", 0.2475, 0, 0.7406], ["Mo", "2a", 0, 0, 0], ["Cl", "4i", 0.2496, 0, 0.2985], ["Cl", "8j", 0.0284, 0.2428, 0.7917]], "relaxed_in": "r²SCAN+U+rVV10 (U = 2.7 eV on Mo)", "starting_structure": "a measured one from the Crystallography Open Database"}, "ground_state": {"method": "r²SCAN+U+rVV10", "program": "dft", "energy_above_hull_meV_per_atom": 8, "magnetic_order": "antiferromagnetic"}, "notes_on_the_results": {"notes": ["Where the gap without exact exchange is narrow or closed, as it is here, HSE06's electronic permittivity can be far off.", "The remaining notes are on the crystal's structure and ground state.", "The crystal's relaxation began in space group Fm-3m with 9 atoms in the primitive cell, and didn't keep that symmetry.", "The crystal lies 8 meV per atom above another structure of this formula, one from our own calculations in space group I4/m.", "The gap in r²SCAN+U+rVV10 may be too narrow, but a U on Mo or W can also open a gap in a crystal that is really a metal."]}, "run_times": {"this_property": ["HSE06 single point (18 atoms, 24 k-points, spin-polarised): 39 min on 16 vCPUs (AMD EPYC).", "HSE06 DFPT permittivity and Born charges with their ground state (18 atoms, 24 k-points, further k-points of its own for the field's response, spin-polarised): 9.5 min on 32 vCPUs (AMD EPYC).", "Together these used 15 vCPU-hours."]}}